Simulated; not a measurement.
{"formula": "Sr3Al3TaSi2O14", "space_group": "P321", "property": "spin–orbit splittings at the band edges", "method": {"name": "r²SCAN with spin–orbit coupling", "program": "dft", "known_error": "In our tests on 11 semiconductors with no atom heavier than tellurium, r²SCAN's split-off energies were typically 5% under the measured ones (in Carrier and Wei, arXiv:cond-mat/0403409), while its gaps are usually too narrow, and its spin splittings have had only one test against measurement (Sakano et al., arXiv:1205.3005)."}, "notes": ["The bands, and so the gap, were made self-consistent with spin–orbit coupling, with no atom moved.", "Coordinates of k are in the reciprocal axes of the conventional cell.", "The remaining notes are on the crystal's structure and ground state.", "In a wide-gap oxide of Ti, V, Nb, Ta, Mo or W, the gap in r²SCAN is typically 0 to 15% below the measured edge of absorption, by our tests."], "structure": {"cell": {"a": 8.234, "c": 5.006}, "sites": [["Sr", "3e", 0.4262, 0, 0], ["Al", "3f", 0.7419, 0, 0.5], ["Ta", "1a", 0, 0, 0], ["Si", "2d", "1/3", "2/3", 0.4712], ["O", "2d", "1/3", "2/3", 0.7902], ["O", "6g", 0.1032, 0.223, 0.7638], ["O", "6g", 0.1651, 0.6938, 0.3415]], "relaxed_in": "r²SCAN", "starting_structure": "a calculated one from the Materials Cloud three-dimensional crystals database, as copied in the data set Massive Atomic Diversity"}, "values": {"r²SCAN_gap_without_the_coupling_eV": 5.29, "r²SCAN_gap_with_the_coupling_eV": 5.23, "valence_top_at": "near k = (0.33, 0.32, 0)", "conduction_bottom_at": "near k = (0.01, 0.49, 0.45)", "valence_spin_splitting_meV": 0, "conduction_spin_splitting_meV": 24, "conduction_spin_splitting_coefficient_α_eV_Å": 0.19}, "ground_state": {"method": "r²SCAN", "program": "dft", "energy_above_hull_meV_per_atom": 0, "magnetic_order": "none"}, "notes_on_the_results": {"notes": ["Without the coupling, neither edge is a threefold level that lies clear of the other bands, so no split-off energy is given.", "Spins at the valence edge: the band's two branches lie within 1 meV of each other. The edge is a valley away from the k-points at which time reversal makes them meet, so it has no Rashba coefficient.", "Spins at the conduction edge: the band's two branches lie 24 meV apart. The edge lies 0.066 Å⁻¹ from L, where time reversal makes them meet, and 5.8 meV lower than the band there. Near L they part by 2αk, with a linear coefficient α of 0.19 eV Å along [0 0 1] and next to nothing across it. The spins keep mostly to one axis, along [0 0 1]. Their component along it makes up 100% of their squared length, with each direction of k weighted by its splitting squared."]}, "run_times": {"this_property": ["r²SCAN+SOC single point with band energies (23 atoms, 36 k-points, with a search for the band edges): 4.5 min on 16 vCPUs (AMD EPYC)."]}}